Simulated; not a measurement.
{"formula": "Al2W3O12", "space_group": "Pbcn", "property": "the optical frequencies, with the atoms that move in each", "method": {"name": "lattice dynamics at Γ, starting from the crystal as relaxed in MS2", "program": "VASP 6.6.1", "run_in": "MS2", "as_run": ["VASP calculated the vibrations at Γ from displacements in MS2, for the relaxed crystal."], "in_general": "The harmonic frequencies at the zone centre of the primitive cell are calculated in the ground state's own method and magnetic order, for a metal or an insulator. They leave out the longitudinal shift, anharmonicity and the rest of the zone, so they can't show that a crystal is stable. Against 15 or more crystals' measurements, r²SCAN's and HSE06's highest frequency was typically 2 or 3% off, more if soft. Our DFT code gives the force constants, or VASP the forces on displaced atoms, from which our own scripts take them. The scripts impose the crystal's symmetry and the acoustic sum rule, and find the modes."}, "notes": ["VASP calculated the vibrations at Γ from displacements in MS2, for the relaxed crystal."], "values": {"lowest_optical_vibration_at_Γ_in_cm⁻¹": 28, "highest_vibration_at_Γ_without_the_longitudinal_shift_in_cm⁻¹": 1058}, "structure": {"cell": {"a": 12.634, "b": 9.074, "c": 9.162}, "sites": [["Al", "8d", 0.1192, 0.2503, 0.0341], ["W", "4c", 0, 0.524, 0.25], ["W", "8d", 0.1446, 0.1041, 0.381], ["O", "8d", 0.0212, 0.1834, 0.4278], ["O", "8d", 0.0654, 0.3646, 0.8803], ["O", "8d", 0.0957, 0.4105, 0.1634], ["O", "8d", 0.1388, 0.0893, 0.9084], ["O", "8d", 0.1692, 0.1373, 0.1929], ["O", "8d", 0.2447, 0.1829, 0.4919]], "relaxed_in": "MS2", "starting_structure": "a calculated one from the Materials Project"}, "notes_on_the_results": {"notes": ["Optical vibrations at Γ in cm⁻¹, each with the element that has the largest share of its kinetic energy: 28 (83% O), 52 (54% O), 56 (61% W), 58 (63% W), 64 (63% W), 69 (62% W), 69 (64% W), 72 (56% W), 72 (59% W), 75 (63% W), 76 (55% W), 79 (71% W), 90 (74% O), 90 (57% O), 91 (61% W), 92 (90% O), 93 (59% O), 95 (64% W), 96 (63% W), 100 (60% O), 102 (64% W), 105 (66% W), 107 (73% O), 107 (70% W), 113 (53% W), 115 (74% W), 117 (54% W), 119 (74% W), 122 (49% O), 125 (72% W), 128 (63% W), 128 (79% W), 128 (52% W), 130 (64% W), 132 (75% W), 132 (56% W), 133 (75% W), 149 (75% O), 154 (60% W), 156 (93% O), 157 (68% O), 160 (70% O), 161 (64% W), 161 (51% O), 164 (59% W), 172 (84% O), 181 (74% O), 192 (83% O), 195 (85% O), 197 (75% O), 201 (81% O), 206 (77% O), 207 (87% O), 208 (79% O), 213 (75% O), 218 (89% O), 223 (92% O), 224 (83% O), 230 (82% O), 232 (80% O), 235 (89% O), 238 (88% O), 238 (84% O), 244 (90% O), 245 (92% O), 263 (80% O), 266 (83% O), 267 (98% O), 267 (95% O), 271 (75% O), 273 (80% O), 275 (90% O), 275 (80% O), 277 (81% O), 282 (91% O), 282 (75% O), 287 (87% O), 288 (80% O), 288 (79% O), 290 (93% O), 294 (78% O), 294 (78% O), 295 (88% O), 296 (79% O), 296 (90% O), 296 (88% O), 299 (91% O), 306 (91% O), 307 (84% O), 307 (85% O), 315 (83% O), 315 (80% O), 315 (89% O), 322 (94% O), 327 (92% O), 329 (79% O), 331 (86% O), 331 (87% O), 335 (87% O), 338 (86% O), 339 (92% O), 344 (83% O), 345 (88% O), 345 (83% O), 345 (78% O), 347 (89% O), 349 (84% O), 352 (72% O), 357 (96% O), 360 (89% O), 361 (79% O), 363 (89% O), 364 (68% O), 367 (96% O), 370 (80% O), 372 (91% O), 376 (95% O), 382 (89% O), 383 (78% O), 384 (81% O), 384 (94% O), 386 (82% O), 386 (88% O), 388 (89% O), 389 (92% O), 390 (77% O), 391 (95% O), 398 (86% O), 401 (80% O), 422 (74% Al), 422 (66% Al), 429 (61% Al), 431 (75% Al), 431 (70% Al), 432 (68% Al), 435 (66% Al), 438 (67% Al), 438 (58% Al), 439 (65% Al), 441 (57% Al), 443 (65% Al), 445 (53% Al), 447 (56% Al), 452 (59% Al), 464 (56% Al), 465 (70% Al), 470 (67% Al), 470 (72% Al), 475 (54% Al), 475 (70% Al), 493 (70% Al), 508 (71% Al), 510 (71% Al), 844 (89% O), 846 (90% O), 848 (90% O), 849 (90% O), 850 (90% O), 856 (89% O), 858 (89% O), 859 (90% O), 860 (89% O), 861 (90% O), 869 (90% O), 891 (90% O), 894 (91% O), 895 (90% O), 898 (90% O), 900 (91% O), 904 (91% O), 906 (91% O), 907 (91% O), 907 (91% O), 908 (91% O), 912 (91% O), 913 (91% O), 913 (91% O), 914 (90% O), 923 (91% O), 924 (91% O), 924 (91% O), 925 (91% O), 997 (94% O), 999 (92% O), 1004 (96% O), 1016 (96% O), 1023 (96% O), 1034 (96% O), 1035 (97% O), 1035 (96% O), 1038 (98% O), 1040 (98% O), 1043 (95% O), 1043 (95% O), 1043 (97% O), 1046 (95% O), 1053 (96% O), 1053 (97% O), 1056 (98% O), 1058 (100% O), 1058 (95% O). In a polar crystal these are the transverse frequencies.", "Each element's frequency in cm⁻¹, if one of its atoms moved in every primitive cell, all in step, with the other atoms held, as a root mean square over sites and directions: Al 416, W 321 and O 583. The root mean square of all the frequencies at Γ, with the three acoustic ones as zero, is 528 cm⁻¹."]}, "run_times": {"this_calculation": ["VASP, MS2 forces in one displaced cell for Γ phonons, 52 runs (68 atoms, 8 k-points): 14 to 68 min each on 16 vCPUs, summing to 23 h."]}}